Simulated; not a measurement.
{"formula": "LuTaO4", "space_group": "I4_1/a", "property": "point defect", "of": {"defect": "W on Ta's site"}, "method": {"name": "DD-RSH-CAM supercell at one k-point, with the atoms held where r²SCAN left them after a search in PBEsol, and corrected for its size", "program": "VASP 6.6.1, with our DFT code for the band gap and the permittivities, and pydefect 0.10.1 for the correction", "known_error": "Seventeen donors' levels were 0.19 eV from measured ones on average, but the six deeper than 0.1 eV were 0.4 off and the worst 1.7."}, "notes": ["Charges from +1 to −1 were calculated, in a supercell of 60 atoms whose images lie 9.7 Å apart. There, at one mean-value k-point, away from Γ, VASP relaxed twelve defect structures with PBEsol, and then, with r²SCAN, the best at each charge that the defect held. A relaxation stops, often at its first step in the second functional, once it is predicted to gain under 4 meV more in the first or 8 meV in the second, and that gain is counted. One that runs out of steps may have up to 50 meV left. The size correction (after Kumagai and Oba) uses a static permittivity of 16 to 25 by axis.", "Where W has a partly filled d or f shell, its levels are less sure, since its structures and spins come from semilocal functionals, and a hybrid too can misplace such a shell.", "Each charge's spin was chosen at a k-point that splits degenerate levels, and in PBEsol unless another came close there, so a higher one may be the true one. Only the nearest neighbours are listed, so longer bonds may be left out.", "The remaining notes are on the crystal's structure and ground state.", "In a wide-gap oxide of Ti, V, Nb, Ta, Mo or W, the gap in r²SCAN is typically 0 to 15% below the measured edge of absorption, by our tests."], "structure": {"origin_choice": 2, "cell": {"a": 5.134, "c": 10.794}, "sites": [["Lu", "4a", 0, 0.25, 0.125], ["Ta", "4b", 0, 0.25, 0.625], ["O", "16f", 0.1848, 0.0007, 0.2834]], "relaxed_in": "r²SCAN", "starting_structure": "a guess, made by putting other elements into another crystal's structure, and relaxing or resizing it with learned potentials"}, "values": {"host_band_gap_eV": 7.23, "stable_charges": [1, 0, -1], "transition_levels": [{"charges": "+1/0", "above_valence_band_eV": 4.39, "below_conduction_band_eV": 2.85}, {"charges": "0/-1", "above_valence_band_eV": 5.0, "below_conduction_band_eV": 2.23}]}, "ground_state": {"method": "r²SCAN", "program": "our DFT code", "energy_above_hull_meV_per_atom": 14, "magnetic_order": "none"}, "notes_on_the_results": {"notes": ["VASP then ran DD-RSH-CAM on three of the defect's structures and on the perfect cell, with the atoms held. Those are the states that were stable in r²SCAN or might become so, with any other spin that lay lowest in PBEsol but that neither of the two could hold, and the hybrid hasn't tested any other charge. The valence-band top is the perfect cell's highest level, moved by r²SCAN's step from its k-point to the true top, and the gap of 7.2 eV is DD-RSH-CAM's by our DFT code. These values leave out spin–orbit coupling, which narrows the ground state's gap by 0.05 eV. DD-RSH-CAM's share of exact exchange falls from 100% at short range to 23% at long range, which is the inverse of the crystal's electronic permittivity, and is half way between at 0.3 Å. Where a band edge is made of d levels whose shell isn't full, DD-RSH-CAM's gap can be far too wide: by 1 to 3 eV in the monoxides from MnO to NiO (Liu et al., 2020, J. Phys.: Condens. Matter 32, 015502). In our tests it is 0.7 eV too wide in TiO₂, whose shell is empty, and in LiCoO₂, whose cobalt has no moment, it is 6.5 eV where HSE06 gives 4.2.", "As the Fermi level rises through the gap, the defect's charge goes from +1 to 0, then −1. (+1/0) lies 4.39 eV above the valence-band top and 2.85 eV below the conduction-band bottom. (0/−1) lies 5.00 eV above the valence-band top and 2.23 eV below the conduction-band bottom.", "Counting from the valence-band top, the study from r²SCAN's energies, in HSE06's gap of 6.0 eV, has (+1/0) at 3.98 eV; (0/−1) at 4.56 eV. That puts (+1/0) 2.03 eV and (0/−1) 1.45 eV below HSE06's conduction-band bottom.", "At a charge of +1, it has 4 O at 1.81 Å, where Ta had 4 O at 1.88 Å. At a charge of 0, with one unpaired electron and 89% of the atoms' spin on one W, it has 4 O at 1.86 to 1.89 Å, where Ta had 4 O at 1.88 Å. At a charge of −1, with two unpaired electrons and 89% of the atoms' spin on one W, it has 4 O at 1.97 Å, where Ta had 4 O at 1.88 Å.", "The remaining notes are on the crystal's structure and ground state.", "The crystal lies 14 meV per atom above another structure of this formula, one from the Materials Project in space group P2/c."]}, "run_times": {"this_property": ["Our DFT code, r²SCAN DFPT permittivity and Born charges with their ground state (12 atoms, 75 k-points, further k-points of its own for the field's response): 7 s on 16 vCPUs (AMD EPYC).", "Our DFT code, RPA@r²SCAN dielectric matrix at one q-point with its ground state (12 atoms, 9 k-points, 1,277 empty bands, 150 eV screening cutoff): 27 s on 16 vCPUs (Intel Xeon).", "Our DFT code, DD-RSH-CAM single point (12 atoms, 32 k-points): 13 s on 16 vCPUs (AMD EPYC).", "Our DFT code, DD-RSH-CAM's screened stand-in single point with band energies (12 atoms, 32 k-points, bands at 2 k-points): 28 s on 16 vCPUs (Intel Xeon).", "Our DFT code, r²SCAN single point (12 atoms, 75 k-points): 9 s on 4 vCPUs (Intel Xeon).", "Our DFT code, HSE06 single point with band energies (12 atoms, 32 k-points, bands at 2 k-points): 15 s on 16 vCPUs (AMD EPYC).", "Our DFT code, r²SCAN single point with band energies (12 atoms, 128 k-points, bands at 4 k-points): 12 s on 4 vCPUs (Intel Xeon).", "Our DFT code, r²SCAN DFPT Γ-point phonons, permittivity and Born charges with their ground state (12 atoms, 75 k-points, further k-points of its own for the field's response): 17 s on 16 vCPUs (AMD EPYC).", "pydefect, finite-size charge corrections, 13 runs: 1 to 3 s each on 4 vCPUs, summing to 27 s.", "Its runs, timed or not, include those on the perfect crystal, and the semilocal search for the defect's structures."]}}